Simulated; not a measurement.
{"formula": "Mn3WO6", "space_group": "R-3", "property": "phonon spectrum", "method": {"name": "harmonic phonons by finite displacements in r²SCAN+U", "program": "The DFT code for the forces and phonopy 4.13 for the interpolation, with our own scripts for the force constants and sums", "known_error": "In our tests of r²SCAN on magnetic insulators, mostly with a U, the highest optical frequency at Γ, without any longitudinal shift, was typically 1% from the measured one and at worst 35% (17 crystals), and the entropy, which lacks the spins' part, up to 22% too low (4)."}, "notes": ["The force constants are from frozen waves at 8 distinct wavevectors, on a superlattice that is at least 12 Å across.", "Its magnetic state has less symmetry than its space group, as has any distortion that comes with it, which can split modes, and where it makes two kinds of one named point, the softer is listed.", "The LO–TO splitting is from Born charges and ε∞ found by perturbation theory with PBEsol+U, on the crystal as relaxed in PBEsol+U, with a U of 3.9 eV on Mn and 6.2 eV on W, so the longitudinal modes and the highest frequency are less sure than the rest.", "The sums over the modes are given whether or not the crystal survives to each temperature, and leave out anharmonicity, thermal expansion and the spins' part.", "The forces are those of its calculated ferrimagnetic order at 0 K.", "An instability between the calculated wavevectors could be missed, as could a weak one to a uniform strain.", "The Debye temperature is that of a Debye spectrum with the same mean frequency, and can lie far from the usual one, which rests on the sound waves.", "The dispersion's lines are in the reciprocal axes of the conventional cell, and run from Γ up to the wave that doubles the primitive cell. A point with * is interpolated, which is least sure for the lowest branches, and can make a real mode imaginary. At ζ = 0 the longitudinal modes have their shift for that direction. The moments make some equivalent directions unlike. Each line is only one of those, and its indices don't say which.", "Wavevectors q are in the reciprocal axes of the conventional cell.", "The values leave out spin–orbit coupling.", "The remaining notes are on the crystal's structure and ground state.", "In our tests on oxides of divalent Mn or Ni, the gap in r²SCAN with a U was mostly too narrow, by up to 1.8 eV.", "r²SCAN+U can choose the wrong magnetic order, or give one to a crystal that really has none."], "caution": "The crystal's structure or ground state is in some doubt; see the notes after the results.", "values": {"has_imaginary_modes": false, "highest_frequency_cm-1": 807, "optical_frequencies_at_gamma_cm-1": [74, 76, 87, 117, 118, 134, 138, 148, 163, 164, 168, 173, 177, 179, 180, 195, 198, 202, 216, 217, 219, 230, 231, 233, 234, 253, 253, 254, 260, 261, 278, 293, 294, 317, 318, 321, 376, 377, 410, 414, 415, 423, 429, 456, 457, 517, 554, 556, 598, 598, 611, 623, 625, 679, 679, 801, 807], "frequencies_at_zone_boundary_cm-1": {"q = (0, 1/2, 1)": [47, 70, 73, 83, 102, 119, 122, 122, 133, 142, 147, 148, 150, 152, 167, 169, 172, 178, 182, 188, 205, 207, 218, 224, 232, 237, 247, 250, 253, 255, 258, 264, 271, 275, 292, 306, 322, 328, 348, 368, 399, 407, 418, 419, 433, 444, 452, 464, 532, 566, 588, 590, 600, 632, 650, 666, 694, 710, 800, 804], "q = (1/2, 0, 1/2)": [55, 61, 62, 65, 109, 114, 127, 128, 129, 136, 147, 148, 151, 154, 158, 176, 176, 180, 195, 200, 210, 212, 213, 214, 221, 238, 239, 244, 261, 261, 262, 267, 271, 290, 296, 299, 333, 336, 350, 351, 395, 401, 421, 431, 432, 448, 450, 453, 533, 558, 587, 588, 606, 616, 656, 656, 704, 706, 801, 804], "q = (0, 0, 3/2)": [70, 85, 86, 96, 98, 99, 119, 120, 121, 121, 123, 148, 163, 165, 166, 168, 173, 178, 186, 189, 197, 224, 228, 234, 237, 238, 241, 244, 248, 257, 281, 283, 284, 285, 299, 318, 341, 343, 344, 351, 364, 367, 429, 437, 438, 444, 445, 455, 569, 570, 582, 587, 617, 654, 656, 673, 683, 687, 800, 802]}, "dispersion_cm-1": {"(ζ, 0, 0)": {"ζ = 0": [0, 0, 0, 74, 81, 87, 118, 122, 134, 138, 148, 163, 164, 168, 177, 179, 180, 195, 198, 202, 208, 216, 218, 228, 230, 231, 233, 234, 253, 253, 260, 261, 266, 279, 294, 300, 317, 318, 369, 376, 410, 414, 415, 423, 429, 434, 456, 457, 517, 555, 591, 598, 611, 623, 625, 679, 679, 708, 801, 807], "ζ = 3/4*": [62, 64, 75, 82, 101, 106, 123, 125, 130, 139, 144, 147, 149, 159, 162, 170, 174, 180, 185, 188, 192, 214, 218, 226, 234, 240, 242, 248, 251, 257, 270, 272, 285, 291, 297, 300, 328, 336, 338, 358, 383, 399, 421, 427, 435, 444, 452, 455, 549, 559, 581, 589, 605, 624, 654, 671, 695, 705, 799, 803], "ζ = 3/2": [50, 69, 73, 83, 102, 118, 121, 123, 135, 143, 147, 149, 150, 151, 167, 168, 173, 176, 184, 190, 207, 208, 217, 223, 232, 237, 246, 248, 253, 253, 260, 262, 275, 276, 293, 306, 320, 328, 351, 369, 399, 408, 416, 421, 432, 442, 452, 463, 532, 566, 585, 593, 603, 630, 647, 670, 692, 712, 800, 804]}, "(ζ, ζ, 0)": {"ζ = 0": [0, 0, 0, 74, 82, 87, 118, 122, 134, 138, 148, 163, 164, 170, 177, 179, 180, 195, 198, 202, 207, 216, 219, 228, 230, 231, 233, 234, 253, 253, 260, 261, 266, 278, 294, 300, 317, 320, 371, 376, 410, 414, 415, 423, 429, 432, 456, 457, 517, 556, 591, 598, 611, 623, 625, 679, 679, 707, 801, 807], "ζ = 1/3*": [53, 62, 65, 83, 100, 115, 119, 127, 134, 136, 143, 147, 157, 158, 163, 171, 174, 180, 185, 189, 202, 208, 220, 227, 229, 235, 242, 248, 249, 255, 261, 266, 275, 285, 294, 307, 321, 334, 343, 361, 404, 415, 415, 423, 429, 446, 448, 458, 533, 567, 586, 593, 600, 625, 646, 673, 688, 712, 800, 804], "ζ = 1/2": [47, 70, 73, 83, 103, 117, 120, 123, 135, 143, 148, 148, 149, 152, 164, 167, 172, 178, 184, 189, 207, 210, 218, 221, 234, 237, 246, 249, 252, 253, 257, 265, 272, 277, 293, 306, 320, 327, 351, 372, 400, 408, 416, 419, 432, 442, 453, 463, 531, 570, 586, 592, 599, 629, 651, 667, 691, 713, 800, 803]}, "(0, 0, ζ)": {"ζ = 0": [0, 0, 0, 74, 76, 88, 117, 118, 134, 138, 149, 163, 164, 168, 173, 177, 180, 191, 195, 198, 213, 216, 218, 219, 230, 231, 233, 238, 253, 253, 254, 260, 261, 291, 294, 294, 318, 321, 376, 377, 390, 414, 415, 423, 423, 429, 456, 457, 552, 554, 557, 598, 599, 623, 625, 679, 679, 726, 801, 807], "ζ = 3/4*": [56, 56, 72, 88, 90, 95, 129, 131, 138, 140, 141, 155, 156, 156, 158, 171, 173, 177, 182, 182, 191, 213, 216, 233, 239, 240, 242, 248, 249, 253, 275, 277, 280, 292, 293, 301, 324, 326, 364, 372, 374, 388, 421, 421, 426, 451, 453, 454, 553, 554, 565, 594, 595, 631, 634, 688, 689, 710, 798, 805], "ζ = 3/2": [70, 85, 86, 96, 98, 99, 119, 120, 121, 121, 123, 148, 163, 165, 166, 168, 173, 178, 186, 189, 197, 224, 228, 234, 237, 238, 241, 244, 248, 257, 281, 283, 284, 285, 299, 318, 341, 343, 344, 351, 364, 367, 429, 437, 438, 444, 445, 455, 569, 570, 582, 587, 617, 654, 656, 673, 683, 687, 800, 802]}}, "density_of_states": {"bin_width_cm-1": 50, "percent_of_modes": [1, 7, 11, 15, 13, 12, 6, 4, 9, 3, 1, 5, 4, 4, 2, 1, 3]}, "mean_frequency_cm-1": 322, "mean_frequency_by_element_cm-1": {"Mn": 188, "W": 176, "O": 413}, "debye_temperature_of_the_mean_frequency_K": 617, "widest_gap_cm-1": 71, "branch_groups": [{"branches": 48, "range_cm-1": [0, 464], "kinetic_energy_percent": {"O": 51, "Mn": 37, "W": 12}}, {"branches": 10, "range_cm-1": [517, 726], "kinetic_energy_percent": {"O": 96}}, {"branches": 2, "range_cm-1": [797, 807], "kinetic_energy_percent": {"O": 99}}], "zero_point_energy_meV_per_atom": 59.8, "vibrational_free_energy_meV_per_atom": {"50 K": 60, "100 K": 58, "200 K": 47, "298 K": 28, "600 K": -66, "1000 K": -248}, "vibrational_entropy_J_per_K_mol_atoms": {"50 K": 1.5, "100 K": 5.7, "200 K": 14.6, "298 K": 21.9, "600 K": 37.3, "1000 K": 49.5}, "isochoric_heat_capacity_J_per_K_mol_atoms": {"50 K": 3.4, "100 K": 9.2, "200 K": 16.5, "298 K": 19.9, "600 K": 23.4, "1000 K": 24.4}, "isochoric_specific_heat_at_298_K_J_per_g_K": 0.448, "mean_on_site_force_constant_N_per_m": {"Mn": 134, "W": 553, "O": 196}, "rms_displacement_along_one_axis_at_298_K_Å": {"Mn": 0.086, "W": 0.071, "O": 0.091}, "rms_displacement_along_one_axis_at_0_K_Å": {"Mn": 0.044, "W": 0.029, "O": 0.059}, "rms_displacement_by_axis_at_298_K_Å": {"Mn": {"c": 0.087, "perpendicular to c": 0.085}, "W": {"c": 0.074, "perpendicular to c": 0.07}, "O": {"c": 0.093, "perpendicular to c": 0.091}}}, "structure": {"cell": {"a": 8.89, "c": 10.475}, "sites": [["Mn", "18f", 0.039, 0.2684, 0.2103], ["W", "3a", 0, 0, 0], ["W", "3b", 0, 0, 0.5], ["O", "18f", 0.0194, 0.1817, 0.8893], ["O", "18f", 0.0257, 0.1929, 0.3996]], "relaxed_in": "r²SCAN+U (U = 1.7 eV on Mn and 3 eV on W)", "starting_structure": "a measured one from the Crystallography Open Database"}, "ground_state": {"method": "r²SCAN+U", "program": "dft", "energy_above_hull_meV_per_atom": 14, "magnetic_order": "ferrimagnetic", "kind_of_order_is_decided_in_this_method": false}, "notes_on_the_results": {"notes": ["The optical frequencies at Γ are without the shift of the longitudinal modes, which takes none above the highest.", "The zone's boundary is listed only where a wave doubles the cell. The softest mode there has 56% of its kinetic energy on W and 35% on Mn. W moves furthest.", "The remaining notes are on the crystal's structure and ground state.", "The magnetic order is undecided, since the lowest states are too close to rank with confidence.", "The gap depends on the order: in r²SCAN+U and on the same k-points, another state, with opposed spins and no net moment, has a gap that is 0.32 eV wider."]}, "run_times": {"this_property": ["r²SCAN+U single point, 286 runs (spin-polarised): from 30 s (20 atoms, 128 k-points) to 4.2 min (40 atoms, 64 k-points) on 16 vCPUs, summing to 6.3 h.", "PBEsol+U single point (20 atoms, 36 k-points, spin-polarised): 20 s on 4 vCPUs (AMD EPYC).", "PBEsol+U single point (20 atoms, 168 k-points, spin-polarised): 21 s on 16 vCPUs (AMD EPYC).", "PBEsol+U relaxation (20 atoms, 36 k-points, spin-polarised, 5 steps): 13 s on 16 vCPUs (AMD EPYC).", "PBEsol+U single point with band energies, 3 runs (20 atoms, 168 k-points, spin-polarised): from 20 s (bands at 30 k-points) to 33 s (bands at 147 k-points) on 16 vCPUs (AMD EPYC), summing to 80 s.", "PBEsol+U DFPT permittivity and Born charges with their ground state (20 atoms, 54 k-points, 288-point k-mesh for the field's response in a reduced basis, spin-polarised): 4.9 min on 32 vCPUs (AMD EPYC).", "phonopy, phonon spectrum and thermal properties from given force constants (20 atoms): 11 s on 4 vCPUs (AMD EPYC).", "phonopy, phonon density of states from given force constants (20 atoms): 4 s on 4 vCPUs (AMD EPYC).", "phonopy, phonon dispersion from given force constants (20 atoms): 2 s on 4 vCPUs (AMD EPYC).", "Together these used 104 vCPU-hours."]}}